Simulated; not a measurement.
{"formula": "Ni2P2Se3S3", "space_group": "P1", "property": "effective masses", "method": {"name": "r²SCAN+rVV10 without spin–orbit coupling or phonons, as the bare bands' conductivity masses, averaged over each edge's carriers at 300 K", "program": "The DFT code and BoltzTraP2 26.3.1", "known_error": "We have no test on magnets, whose masses depend strongly on the functional."}, "notes": ["A carrier's mass is the harmonic mean over directions.", "The distance to the next band is the least at one k-point, among the states within 0.1 eV of the edge.", "The moments are held in their order, which a real crystal may have lost at 300 K. Another order, even of nearly the same energy, can halve or double a heavy mass.", "The remaining notes are on the crystal's structure and ground state.", "Without a U, the gap in r²SCAN+rVV10 of a compound with moments on an open d shell can be several times too narrow.", "r²SCAN+rVV10 can choose the wrong magnetic order, or give one to a crystal that really has none."], "caution": "Some of these results are doubtful; see the notes after them.", "values": {"electron_mass_mₑ": 2.9, "electron_masses_by_direction_mₑ": {"at 14° from the normal to the bc plane": 2.1, "at 21° from b": 2.4, "at 11° from c": 8.4}, "electron_mass_within_layers_mₑ": 2.4, "electron_density_of_states_mass_mₑ": 3.6, "effective_density_of_conduction_states_at_300_K_per_cm3": 1.7e+20, "distance_to_the_next_conduction_band_of_its_spin_eV": 0.01, "hole_mass_mₑ": 2.8, "hole_masses_by_direction_mₑ": {"at 6° from [10−1]": 1.8, "at 6° from the normal to the ac plane": 3.0, "at 7° from [101]": 5.5}, "hole_mass_within_layers_mₑ": 3.2, "hole_density_of_states_mass_mₑ": 4.2, "effective_density_of_valence_states_at_300_K_per_cm3": 2.2e+20, "distance_to_the_next_valence_band_of_its_spin_eV": 0.07}, "structure": {"cell": {"a": 5.939, "b": 5.971, "c": 6.772, "alpha": 81.47, "beta": 73.55, "gamma": 60.52}, "sites": [["Ni", "1a", 0, 0, 0], ["Ni", "1a", 0.3332, 0.3441, 0.0014], ["P", "1a", 0.6251, 0.6572, 0.1618], ["P", "1a", 0.7108, 0.6722, 0.827], ["Se", "1a", 0.0968, 0.3228, 0.7473], ["Se", "1a", 0.2447, 0.0108, 0.2477], ["Se", "1a", 0.7422, 0.0269, 0.7486], ["S", "1a", 0.3914, 0.6734, 0.7688], ["S", "1a", 0.5988, 0.3244, 0.2279], ["S", "1a", 0.9367, 0.664, 0.2277]], "relaxed_in": "r²SCAN+rVV10", "starting_structure": "a calculated one from the Alexandria database"}, "ground_state": {"method": "r²SCAN+rVV10", "program": "dft", "energy_above_hull_meV_per_atom": 5, "magnetic_order": "antiferromagnetic"}, "notes_on_the_results": {"notes": ["The gap of these bands, 1.37 eV, is well under HSE06's, 2.66, but HSE06 can overstate the gaps of such compounds, so either may be the nearer.", "The magnetic cell is twice as large as the crystal's primitive cell. That folds the bands, so the next band can be the same one, brought from another wavevector."]}, "run_times": {"this_property": ["r²SCAN+rVV10 single point with band energies, 5 runs (20 atoms, 100 k-points, spin-polarised): from 63 s (bands at 71 k-points) to 3.2 min (bands at 320 k-points) on 16 vCPUs (AMD EPYC), summing to 11 min.", "BoltzTraP2, band interpolation and Boltzmann transport (20 atoms, 16 bands, 600 irreducible k-points): 10 s on 4 vCPUs (AMD EPYC).", "Together these used 2.8 vCPU-hours."]}}